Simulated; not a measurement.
{"formula": "CaAu2Bi", "space_group": "Fm-3m", "property": "Mössbauer parameters", "of": {"nucleus": "197Au"}, "method": {"name": "r²SCAN", "program": "dft", "known_error": "In our tests on ten salts, and no alloy, its splittings missed the measured ones by 0.4 mm/s on average, and by as much where they were small."}, "notes": ["The parameters are for atoms at rest. They are calculated with harder PAW data than usual. Velocities are for the γ ray of 77.3 keV.", "The line was fitted to shifts from −1.47 to +2.45 mm/s, so one outside that range may be further off.", "The values leave out spin–orbit coupling."], "structure": {"cell": {"a": 7.174}, "sites": [["Ca", "4a", 0, 0, 0], ["Au", "8c", 0.25, 0.25, 0.25], ["Bi", "4b", 0.5, 0.5, 0.5]], "relaxed_in": "r²SCAN", "starting_structure": "a calculated one from the Alexandria database"}, "values": {"sites": {"Au": {"isomer_shift_mm_per_s": null, "quadrupole_splitting_mm_per_s": 0}}}, "ground_state": {"method": "r²SCAN", "program": "dft", "energy_above_hull_meV_per_atom": 111, "magnetic_order": "none"}, "notes_on_the_results": {"notes": ["At Au the isomer shift comes out as +4.62 mm/s.", "By Löwdin's projections, Au's d orbitals hold 9.73 electrons. These counts move charge from anions to cations, so they compare only between sites with like neighbours, and to about 0.03 electron.", "The isomer shift is against a source in Pt, from the density at the nucleus by a straight line that is fitted to the measured shifts of 12 sites. It misses those by nearly a fifth of their range, so the shift isn't given as a value."]}, "run_times": {"this_property": ["r²SCAN single point with electric field gradients, 2 runs (4 atoms, 800 eV cutoff): 24 s (16×16×16 k-mesh) and 54 s (22×22×22 k-mesh) on 4 vCPUs (AMD EPYC).", "r²SCAN single point (4 atoms, 13×13×13 k-mesh): 9 s on 4 vCPUs (AMD EPYC).", "Together these used 5.8 vCPU-minutes."]}}